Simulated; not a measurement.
{"formula": "SrLa8Co4", "space_group": "I4/m", "property": "plasma frequency and Fermi velocity", "method": {"name": "r²SCAN", "program": "The DFT code and BoltzTraP2 26.3.1", "known_error": "In our tests on 28 metals, its plasma frequencies missed the measured ones by 13% in the median and were mostly too high, most of all in the magnets Fe and FeSn, at 1.7 and 2.6 times the measured."}, "notes": ["BoltzTraP2 interpolated the bands from 527 irreducible k-points. The sums over the Fermi surface are at 300 K, without spin–orbit coupling. The plasma frequency is Drude's, unscreened. All electrons are taken to have one mean free path λ, which isn't calculated. Correlations that make electrons heavier are left out.", "The remaining notes are on the crystal's structure and ground state.", "r²SCAN puts the magnetic metals Cr, Fe and Co too low in energy beside many of their compounds, so one that has been made can seem unstable, most of all where that element is among its competing phases."], "values": {"plasma_frequency_eV": 2.21, "rms_fermi_velocity_1e5_m_per_s": 2.57, "resistivity_times_mean_free_path_1e-16_ohm_m2": 28.4, "lowest_plasma_frequency_eV": 1.88, "highest_plasma_frequency_eV": 2.76, "resistivity_times_mean_free_path_along_best_axis_1e-16_ohm_m2": 18.6, "resistivity_times_mean_free_path_along_worst_axis_1e-16_ohm_m2": 38.5}, "structure": {"cell": {"a": 13.932, "c": 4.272}, "sites": [["Sr", "2a", 0, 0, 0], ["La", "8h", 0.0423, 0.3361, 0], ["La", "8h", 0.3003, 0.349, 0], ["Co", "8h", 0.1476, 0.6702, 0]], "relaxed_in": "r²SCAN", "starting_structure": "a calculated one from the Alexandria database"}, "ground_state": {"method": "r²SCAN", "program": "dft", "energy_above_hull_meV_per_atom": 86, "magnetic_order": "none"}, "notes_on_the_results": {"notes": ["The plasma frequency is 1.88 eV in the ab plane and 2.76 along c, with a root mean square of 2.21. On their own k-mesh, these sums have 0.90 states per eV and atom at the Fermi level.", "The resistivity times λ is 38.5 × 10⁻¹⁶ Ω m² in the ab plane and 18.6 along c, with a harmonic mean of 28.4."]}, "run_times": {"this_property": ["r²SCAN single point with band energies, 7 runs (13 atoms, 135 k-points): from 12 s (bands at 34 k-points) to 57 s (bands at 527 k-points) on 16 vCPUs (AMD EPYC), summing to 4.3 min.", "BoltzTraP2, band interpolation and Boltzmann transport, 4 runs (13 atoms, 10 bands): from 2 s (34 irreducible k-points) to 3 s (527 irreducible k-points) on 4 vCPUs (AMD EPYC), summing to 9 s.", "Together these used 69 vCPU-minutes."]}}